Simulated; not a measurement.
{"formula": "CoV2O6", "space_group": "C2/m", "property": "band gap and magnetic moments under pressure", "method": {"name": "r²SCAN+U (U = 2.3 eV on Co and 1 eV on V), from cells of slightly less and more volume with the shape and atoms relaxed, at 0 K", "program": "dft", "known_error": "In our tests of r²SCAN on nine mostly stiff crystals without moments, the gap's dE/d ln V was on average 1.0 eV from the measured one and its dE/dP 7 meV per GPa, though a soft crystal's error per GPa can be many times that, and those tests say nothing of a magnet's slopes."}, "notes": ["The remaining notes are on the crystal's structure and ground state.", "In our tests on oxides, the gap in r²SCAN with a U missed measured ones by 0.5 eV on average, and was about as often too wide as too narrow.", "r²SCAN+U can choose the wrong magnetic order, or give one to a crystal that really has none."], "caution": "Some of these results are doubtful; see the notes after them.", "values": {"gap_slope_with_pressure_meV_per_GPa": null, "gap_slope_with_log_volume_eV": null, "least_direct_gap_slope_with_log_volume_eV": null, "log_moment_slope_with_log_volume": 0.02, "hydrostatic_bulk_modulus_GPa": 31.8}, "structure": {"cell": {"a": 9.272, "b": 3.464, "c": 6.698, "beta": 110.87}, "sites": [["Co", "2a", 0, 0, 0], ["V", "4i", 0.1972, 0, 0.6608], ["O", "4i", 0.0408, 0, 0.7284], ["O", "4i", 0.3065, 0, 0.4342], ["O", "4i", 0.35, 0, 0.888]], "relaxed_in": "r²SCAN+U (U = 2.3 eV on Co and 1 eV on V)", "starting_structure": "a calculated one from the Materials Project"}, "ground_state": {"method": "r²SCAN+U", "program": "dft", "energy_above_hull_meV_per_atom": 0, "band_gap_eV": 2.38, "magnetic_order": "antiferromagnetic"}, "notes_on_the_results": {"notes": ["With 2% less and more volume (steps of 0.02 in ln V), and the shape and atoms relaxed, in the same magnetic order, the pressure changes by +0.78 and −0.49 GPa, which is a bulk modulus of 31.8 GPa. Each 1% of volume changes a by 0.21%, b by −0.02% and c by 0.44%, and the angles too.", "The r²SCAN+U gap changes by −42 meV when squeezed and by +9 meV when stretched. Those make no single slope. The squeezed side alone gives a dE/d ln V of 2.08 eV and the stretched side 0.44, and neither counts as a result.", "The least direct gap changes by −28 meV when squeezed and by −5 meV when stretched. Those make no single slope. The squeezed side alone gives a dE/d ln V of 1.42 eV and the stretched side −0.23, and neither counts as a result.", "The integral of the spin density's size, which is 0.34 μB per atom, changes by −0.05% when squeezed and by +0.04% when stretched, so d ln m/d ln V is 0.02.", "Its elastic constants give a hydrostatic bulk modulus of 28.9 GPa instead, so the modulus and any slopes are rough."]}, "run_times": {"this_property": ["r²SCAN+U relaxation in a fixed cell, 9 runs (18 atoms, 225 k-points, spin-polarised): from 21 s (2 steps) to 59 s (6 steps) on 16 vCPUs (AMD EPYC), summing to 6.0 min.", "r²SCAN+U single point with band energies, 3 runs (18 atoms, 225 k-points, bands at 45 k-points, spin-polarised): 13 to 25 s each on 16 vCPUs (AMD EPYC), summing to 55 s.", "Together these used 1.8 vCPU-hours."]}}